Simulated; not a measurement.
{"formula": "La2ZnMnO6", "space_group": "P2_1/c", "property": "refractive index and optical absorption", "method": {"name": "r²SCAN+U by independent particles, moved to HSE06's gap, without excitons, local fields, phonons or spin–orbit coupling", "program": "dft", "known_error": "We have no test on magnets, and in our tests on 54 other crystals with direct gaps over 1.2 eV, it missed the refractive index measured below the gap by 3% on average."}, "notes": ["In a magnet one shift for all transitions is crude, and those within an ion's own shell, which colour many such crystals, are missing. r²SCAN+U misplaces the f levels of La, so the transitions from or to them are unreliable.", "The onsets share the error of HSE06's gap. In our tests on 44 magnetic insulators of 3d metals, HSE06 missed the measured gap, mostly an edge of absorption, by 0.7 eV on average, and was usually too wide.", "The remaining notes are on the crystal's structure and ground state.", "In our tests on oxides, the gap in r²SCAN with a U missed measured ones by 0.5 eV on average, and was about as often too wide as too narrow.", "r²SCAN+U can choose the wrong magnetic order, or give one to a crystal that really has none."], "values": {"refractive_index_at_long_wavelengths": 2.3, "electronic_permittivity": 5.28, "refractive_index_at_589_nm": 2.39, "refractive_index_at_589_nm_by_polarisation": {"nearly perpendicular to the ab plane": 2.38, "along b": 2.39, "at 6° from a": 2.42}, "birefringence_at_long_wavelengths": 0.029, "birefringence_at_589_nm": 0.033, "abbe_number": 17, "onset_of_direct_absorption_at_1_per_μm_eV": 3.59, "onset_above_band_gap_eV": 0.12, "onset_of_direct_absorption_at_10_per_μm_eV": 3.88, "direct_absorption_at_589_nm_per_μm": 0, "efficiency_of_an_ideal_solar_cell_0.5_μm_thick_by_direct_absorption_percent": 0.9}, "structure": {"cell": {"a": 5.529, "b": 5.511, "c": 9.534, "beta": 125.23}, "sites": [["La", "4e", 0.2557, 0.0271, 0.7499], ["Zn", "2a", 0, 0, 0], ["Mn", "2d", 0.5, 0, 0.5], ["O", "4e", 0.1892, 0.0113, 0.2607], ["O", "4e", 0.2712, 0.7121, 0.038], ["O", "4e", 0.3288, 0.2305, 0.0388]], "relaxed_in": "r²SCAN+U (U = 1.7 eV on Mn)", "starting_structure": "a guess, made by putting other elements into another crystal's structure, and relaxing or resizing it with learned potentials"}, "ground_state": {"method": "r²SCAN+U", "program": "dft", "energy_above_hull_meV_per_atom": 0, "magnetic_order": "antiferromagnetic"}, "notes_on_the_results": {"notes": ["Every transition is moved up by 1.09 eV, which makes the least direct gap 3.56 eV, as in HSE06. The band gap in HSE06 is 3.48 eV, and without phonons nothing is absorbed between the two.", "The transition across r²SCAN+U's least direct gap is weak: its Kane energy 2|p|²/m is 0.28 eV, as a mean over polarisations. That is summed over the 2 transitions within about 0.03 eV of the lowest. The first transition at that point whose mean Kane energy is 1 eV or more lies 1.99 eV higher.", "Some polarisation reaches 1 per μm at 3.56 eV, and at 3.83 eV all of them do, a spread of 0.27 eV. The first polarisation lies at 9° from a and the last at 46° from c, 88° apart.", "Up to 11 eV, the mean ε₂, smoothed by 0.1 eV, has peaks of 5.5 at 4.4 eV, 5.1 at 6.2 eV and 5.7 at 9.4 eV."]}, "run_times": {"this_property": ["HSE06 single point with band energies (40 atoms, 16 k-points, bands at 5 k-points, spin-polarised): 99 s on 32 vCPUs (AMD EPYC).", "r²SCAN+U single point with independent-particle optics (40 atoms, 96 k-points, 394 bands, k·p interpolation between the k-points, spin-polarised): 6.1 min on 16 vCPUs (AMD EPYC).", "r²SCAN+U single point with independent-particle optics (40 atoms, 96 k-points, 1 k-point for the optics, 171 empty bands, spin-polarised): 5.2 min on 16 vCPUs (AMD EPYC).", "Together these used 3.9 vCPU-hours."]}}